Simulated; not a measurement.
{"formula": "C10H6Br2Cl2CuI2N2", "space_group": "C2/c", "property": "Bader charges", "method": {"name": "r²SCAN+rVV10, with Bader's analysis of the density", "program": "our DFT code", "known_error": "In our tests on over 100 crystals, our DFT code's and VASP's mean charges of an element differed by 0.01 e in the median, and by about 0.3 e at most, in perchlorates, where our DFT code's match a calculation with all the electrons."}, "notes": ["Sites are numbered by element in the order of the structure's list, and are given only where an element's atoms differ by 0.05 e or more.", "A Bader charge is not an oxidation state: in a salt it's usually smaller, and in an alloy it also counts how the atoms share the space.", "Our own script averages the atoms' charges, and gives any maximum of the density on a bond between two like atoms of a non-metal or metalloid to those atoms.", "The values leave out spin–orbit coupling.", "The remaining notes are on the crystal's structure and ground state.", "Without a U, the gap in r²SCAN+rVV10 of a compound with moments on an open d shell can be several times too narrow.", "r²SCAN+rVV10 can choose the wrong magnetic order, or give one to a crystal that really has none."], "caution": "The crystal's structure or ground state is in some doubt; see the notes after the results.", "structure": {"cell": {"a": 8.304, "b": 13.065, "c": 14.657, "beta": 90.04}, "sites": [["Cu", "4e", 0, 0.2153, 0.25], ["C", "8f", -0.0005, 0.2598, 0.5728], ["C", "8f", 0.0572, 0.3212, 0.4234], ["C", "8f", 0.0633, 0.3351, 0.517], ["C", "8f", 0.0701, 0.1745, 0.9678], ["C", "8f", 0.0773, 0.1679, 0.0619], ["N", "8f", 0.0125, 0.2403, 0.1159], ["H", "8f", 0.0055, 0.2682, 0.6461], ["H", "8f", 0.1188, 0.4028, 0.5455], ["H", "8f", 0.1349, 0.1048, 0.0968], ["I", "8f", 0.1531, 0.0539, 0.8868], ["Br", "8f", 0.1482, 0.421, 0.3466], ["Cl", "8f", 0.2507, 0.1491, 0.2599]], "relaxed_in": "r²SCAN+rVV10", "starting_structure": "a measured one from the Crystallography Open Database"}, "values": {"mean_charges_e": {"Cu": 1.03, "C": 0.17, "N": -1.31, "H": 0.13, "I": 0.2, "Br": -0.01, "Cl": -0.63}, "charges_of_unlike_sites_e": {"C1": 0.02, "C2": 0.49, "C3": 0.04, "C4": -0.24, "C5": 0.54}, "mean_basin_volumes_Å3": {"Cu": 12.2, "C": 10.5, "N": 12.4, "H": 5.8, "I": 43.2, "Br": 35.0, "Cl": 31.9}}, "ground_state": {"method": "r²SCAN+rVV10", "program": "our DFT code", "energy_above_hull_meV_per_atom": 307, "magnetic_order": "ferromagnetic", "kind_of_order_is_decided_in_this_method": false}, "notes_on_the_results": {"notes": ["The remaining notes are on the crystal's structure and ground state.", "The magnetic order is undecided, since the lowest states are too close to rank with confidence. The spins lie 7.7 Å or more apart and hardly couple, so they would be paramagnetic at all but the lowest temperatures.", "The gap depends on the order: in r²SCAN+rVV10 and on the same k-points, another state, with opposed spins and no net moment, has a gap that is 0.08 eV wider."]}, "run_times": {"this_property": ["Our DFT code, r²SCAN+rVV10 single point with Bader charges (50 atoms, 80 k-points, spin-polarised): 2.9 min on 16 vCPUs (Intel Xeon)."]}}